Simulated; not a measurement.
{"formula": "TiCrIrGa", "space_group": "F-43m", "property": "plasma frequency and Fermi velocity", "method": {"name": "r²SCAN", "program": "The DFT code and BoltzTraP2 26.3.1", "known_error": "In our tests on 28 metals, its plasma frequencies missed the measured ones by 13% in the median and were mostly too high, most of all in the magnets Fe and FeSn, at 1.7 and 2.6 times the measured."}, "notes": ["BoltzTraP2 interpolated the bands from 264 irreducible k-points. The sums over the Fermi surface are at 300 K, without spin–orbit coupling, averaged over magnetic domains. The plasma frequency is Drude's, unscreened. All electrons are taken to have one mean free path λ, which isn't calculated. Correlations that make electrons heavier are left out.", "These are the figures of the magnetic order that is given, and can change much with that order.", "The remaining notes are on the crystal's structure and ground state.", "r²SCAN puts the magnetic metals Cr, Fe and Co too low in energy beside many of their compounds, so one that has been made can seem unstable, most of all where that element is among its competing phases.", "r²SCAN can give a metal moments that are too large, or that the real one lacks, and can choose the wrong order."], "caution": "The crystal's structure or ground state is in some doubt; see the notes after the results.", "structure": {"cell": {"a": 6.091}, "sites": [["Ti", "4a", 0, 0, 0], ["Cr", "4c", 0.25, 0.25, 0.25], ["Ir", "4d", 0.75, 0.75, 0.75], ["Ga", "4b", 0.5, 0.5, 0.5]], "relaxed_in": "r²SCAN", "starting_structure": "a calculated one from the Open Quantum Materials Database"}, "values": {"plasma_frequency_eV": 0.92, "rms_fermi_velocity_1e5_m_per_s": 0.87, "resistivity_times_mean_free_path_1e-16_ohm_m2": 54.9}, "ground_state": {"method": "r²SCAN", "program": "dft", "energy_above_hull_meV_per_atom": 96, "magnetic_order": "antiferromagnetic", "kind_of_order_is_decided_in_this_method": false}, "notes_on_the_results": {"notes": ["On their own k-mesh, these sums have 0.61 states per eV and atom at the Fermi level.", "The remaining notes are on the crystal's structure and ground state.", "The magnetic order is undecided, since the lowest states are too close to rank with confidence.", "In its magnetic order, a distortion strains the crystal by up to 0.3% and shifts atoms by up to 0.06 Å, which is averaged out in the structure that is given.", "Spin–orbit coupling takes the ground state's density of states at the Fermi level from 0.61 to 0.31 per eV per atom. So large a change may come from a sharp peak, and is then unreliable."]}, "run_times": {"this_property": ["r²SCAN single point with band energies, 5 runs (16 atoms, 1,024 k-points, spin-polarised): from 42 s (bands at 49 k-points) to 1.9 min (bands at 320 k-points) on 16 vCPUs (AMD EPYC), summing to 6.0 min.", "BoltzTraP2, band interpolation and Boltzmann transport, 3 runs (16 atoms, 12 bands): from 5 s (49 irreducible k-points) to 5 s (264 irreducible k-points) on 4 vCPUs (AMD EPYC), summing to 15 s.", "Together these used 97 vCPU-minutes."]}}